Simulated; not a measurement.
{"series": "A free film of Hf0.5Zr0.5O2 with faces that come from the fluorite cube's {110}, 6 layers of cations thick, at its crystal's own lattice, bare", "what_changes": "the phase and its face", "about": "These values are gathered from the members' own records, and the series may have further members that aren't given here. A pair of members is compared in the methods that have both. The methods disagree on it if two put it in opposite orders, each by more than any stated margin, and it's otherwise too close to tell if one is within that margin. Signs are counted likewise. A percentage is null where the mean size is within the margin. Agreement between methods doesn't show that they're right.", "quantities": [{"quantity": "the mean surface energy of its two faces, in J/m²", "methods_and_checks": ["Single points, in VASP unless another code is named, on r²SCAN+rVV10 structures that the learned potential PET-MAD searched, at 0 K with static nuclei. One-shot HSE06 is HSE06's energy and levels on r²SCAN+rVV10's orbitals, without self-consistency. r²SCAN+rVV10's bare surface energies, as means over Wulff shapes, against 17 measured on oxides, nearly all by calorimetry on powders: 28% off on average (our mark is 25%), and 7 are too large in size; the changes between them are 79% off (mark 50%), and 37 of 49 go the right way. This missed our marks. The measurements disagree too: monoclinic ZrO2 has 3.45 J/m² by its heat of solution (Radha et al., 2009), and 1.93 by that of adsorbing water (Drazin and Castro, 2015). r²SCAN+rVV10's shifts of the outer atoms, against 18 from diffraction on TiO2, Al2O3, MgO and ZnO: 64% off on average (our mark is 40%), and 12 are too large in size; 16 of 18 have the right sign. This missed our marks. A search with twice the effort, from another seed, found a lower form, by over 0.02 J/m², in 0 of 40 bare films that keep their phase. The largest gain was 0.00 J/m², or 0% of their mean surface energy. The records give the forms so found, but a film with no such start may have missed as much."], "members": [{"member": "monoclinic (P2₁/c), (-101)", "r²SCAN+rVV10": 1.683, "r²SCAN": 1.487, "PBEsol": 1.356, "LDA": 1.525, "one-shot HSE06": 1.367, "HSE06": 1.363}, {"member": "monoclinic (P2₁/c), (011)", "r²SCAN+rVV10": 1.882, "r²SCAN": 1.661, "PBEsol": 1.554, "LDA": 1.752, "one-shot HSE06": 1.542, "HSE06": 1.54}, {"member": "monoclinic (P2₁/c), (110)", "r²SCAN+rVV10": 1.79, "r²SCAN": 1.564, "PBEsol": 1.44, "LDA": 1.631, "one-shot HSE06": 1.433, "HSE06": 1.429}, {"member": "polar orthorhombic (Pca2₁), (011)", "note": "A film that we count as having left this phase is 0.51 J/m² lower in r²SCAN+rVV10. Its faces have over 11 μC/cm² of uncancelled charge. Any faces with which it leaves its phase are passed over, so its faces needn't be those that it has at other thicknesses."}, {"member": "polar orthorhombic (Pca2₁), (101)", "note": "A film that we count as having left this phase is 0.07 J/m² lower in r²SCAN+rVV10. Its faces have over 11 μC/cm² of uncancelled charge."}, {"member": "polar orthorhombic (Pca2₁), (110)", "r²SCAN+rVV10": 1.944, "r²SCAN": 1.706, "PBEsol": 1.574, "LDA": 1.767, "one-shot HSE06": 1.576, "HSE06": 1.573}, {"member": "tetragonal (P4₂/nmc), (100)", "note": "It has left its phase, as it was cut."}, {"member": "tetragonal (P4₂/nmc), (112)", "note": "It has left its phase, as it was cut, and its middle fits the polar orthorhombic (Pca2₁) crystal."}], "agreement": {"margin": 0.02, "all methods": {"on_each_member's_sign": {"agree": 4, "disagree": 0}, "on_each_pair's_order": {"agree": 5, "disagree": 0, "too_close_to_tell": 1}}, "r²SCAN against r²SCAN+rVV10": {"on_each_member's_sign": {"agree": 4, "disagree": 0}, "on_each_pair's_order": {"agree": 6, "disagree": 0}, "mean_difference": -0.22, "mean_absolute_difference_as_percent_of_the_mean_size": 12.1, "mean_absolute_difference_in_changes_between_members_as_percent_of_their_mean_size": 15.0}, "PBEsol against r²SCAN+rVV10": {"on_each_member's_sign": {"agree": 4, "disagree": 0}, "on_each_pair's_order": {"agree": 5, "disagree": 0, "too_close_to_tell": 1}, "mean_difference": -0.344, "mean_absolute_difference_as_percent_of_the_mean_size": 18.8, "mean_absolute_difference_in_changes_between_members_as_percent_of_their_mean_size": 17.3}, "LDA against r²SCAN+rVV10": {"on_each_member's_sign": {"agree": 4, "disagree": 0}, "on_each_pair's_order": {"agree": 5, "disagree": 0, "too_close_to_tell": 1}, "mean_difference": -0.156, "mean_absolute_difference_as_percent_of_the_mean_size": 8.5, "mean_absolute_difference_in_changes_between_members_as_percent_of_their_mean_size": 16.2}, "one-shot HSE06 against r²SCAN+rVV10": {"on_each_member's_sign": {"agree": 4, "disagree": 0}, "on_each_pair's_order": {"agree": 6, "disagree": 0}, "mean_difference": -0.345, "mean_absolute_difference_as_percent_of_the_mean_size": 18.9, "mean_absolute_difference_in_changes_between_members_as_percent_of_their_mean_size": 19.8}, "HSE06 against r²SCAN+rVV10": {"on_each_member's_sign": {"agree": 4, "disagree": 0}, "on_each_pair's_order": {"agree": 6, "disagree": 0}, "mean_difference": -0.348, "mean_absolute_difference_as_percent_of_the_mean_size": 19.1, "mean_absolute_difference_in_changes_between_members_as_percent_of_their_mean_size": 19.7}}}, {"quantity": "the film's energy over the compound's usual crystal, in meV per cation", "methods_and_checks": ["Single points, in VASP unless another code is named, on r²SCAN+rVV10 structures that the learned potential PET-MAD searched, at 0 K with static nuclei. One-shot HSE06 is HSE06's energy and levels on r²SCAN+rVV10's orbitals, without self-consistency. r²SCAN+rVV10's bare surface energies, as means over Wulff shapes, against 17 measured on oxides, nearly all by calorimetry on powders: 28% off on average (our mark is 25%), and 7 are too large in size; the changes between them are 79% off (mark 50%), and 37 of 49 go the right way. This missed our marks. The measurements disagree too: monoclinic ZrO2 has 3.45 J/m² by its heat of solution (Radha et al., 2009), and 1.93 by that of adsorbing water (Drazin and Castro, 2015). r²SCAN+rVV10's shifts of the outer atoms, against 18 from diffraction on TiO2, Al2O3, MgO and ZnO: 64% off on average (our mark is 40%), and 12 are too large in size; 16 of 18 have the right sign. This missed our marks. A search with twice the effort, from another seed, found a lower form, by over 0.02 J/m², in 0 of 40 bare films that keep their phase. The largest gain was 0.00 J/m², or 0% of their mean surface energy. The records give the forms so found, but a film with no such start may have missed as much."], "members": [{"member": "monoclinic (P2₁/c), (-101)", "r²SCAN+rVV10": 613.5, "r²SCAN": 541.8, "PBEsol": 494.3, "LDA": 555.9, "one-shot HSE06": 498.3, "HSE06": 496.7}, {"member": "monoclinic (P2₁/c), (011)", "r²SCAN+rVV10": 735.9, "r²SCAN": 649.6, "PBEsol": 607.6, "LDA": 685.3, "one-shot HSE06": 603.1, "HSE06": 602.1}, {"member": "monoclinic (P2₁/c), (110)", "r²SCAN+rVV10": 711.9, "r²SCAN": 621.8, "PBEsol": 572.1, "LDA": 648.2, "one-shot HSE06": 569.4, "HSE06": 567.8}, {"member": "polar orthorhombic (Pca2₁), (011)", "note": "A film that we count as having left this phase is 0.51 J/m² lower in r²SCAN+rVV10. Its faces have over 11 μC/cm² of uncancelled charge. Any faces with which it leaves its phase are passed over, so its faces needn't be those that it has at other thicknesses.", "r²SCAN+rVV10": 862.1, "r²SCAN": 779.6, "PBEsol": 737.8, "LDA": 823.6, "one-shot HSE06": 740.5, "HSE06": 738.7}, {"member": "polar orthorhombic (Pca2₁), (101)", "note": "A film that we count as having left this phase is 0.07 J/m² lower in r²SCAN+rVV10. Its faces have over 11 μC/cm² of uncancelled charge.", "r²SCAN+rVV10": 859.7, "r²SCAN": 768.2, "PBEsol": 743.1, "LDA": 847.0, "one-shot HSE06": 719.4, "HSE06": 718.2}, {"member": "polar orthorhombic (Pca2₁), (110)", "r²SCAN+rVV10": 783.9, "r²SCAN": 708.5, "PBEsol": 658.6, "LDA": 720.6, "one-shot HSE06": 670.2, "HSE06": 669.6}, {"member": "tetragonal (P4₂/nmc), (100)", "note": "It has left its phase, as it was cut.", "r²SCAN+rVV10": 695.6, "r²SCAN": 610.8, "PBEsol": 560.4, "LDA": 634.9, "one-shot HSE06": 566.4, "HSE06": 563.8}, {"member": "tetragonal (P4₂/nmc), (112)", "note": "It has left its phase, as it was cut, and its middle fits the polar orthorhombic (Pca2₁) crystal.", "r²SCAN+rVV10": 783.1, "r²SCAN": 708.5, "PBEsol": 657.5, "LDA": 717.1, "one-shot HSE06": 669.6, "HSE06": 669.1}], "agreement": {"margin": 3.0, "all methods": {"on_each_member's_sign": {"agree": 8, "disagree": 0}, "on_each_pair's_order": {"agree": 25, "disagree": 1, "too_close_to_tell": 2}}, "r²SCAN against r²SCAN+rVV10": {"on_each_member's_sign": {"agree": 8, "disagree": 0}, "on_each_pair's_order": {"agree": 26, "disagree": 0, "too_close_to_tell": 2}, "mean_difference": -82.1, "mean_absolute_difference_as_percent_of_the_mean_size": 10.9, "mean_absolute_difference_in_changes_between_members_as_percent_of_their_mean_size": 8.9}, "PBEsol against r²SCAN+rVV10": {"on_each_member's_sign": {"agree": 8, "disagree": 0}, "on_each_pair's_order": {"agree": 26, "disagree": 0, "too_close_to_tell": 2}, "mean_difference": -127.0, "mean_absolute_difference_as_percent_of_the_mean_size": 16.8, "mean_absolute_difference_in_changes_between_members_as_percent_of_their_mean_size": 9.0}, "LDA against r²SCAN+rVV10": {"on_each_member's_sign": {"agree": 8, "disagree": 0}, "on_each_pair's_order": {"agree": 26, "disagree": 0, "too_close_to_tell": 2}, "mean_difference": -51.6, "mean_absolute_difference_as_percent_of_the_mean_size": 6.8, "mean_absolute_difference_in_changes_between_members_as_percent_of_their_mean_size": 19.1}, "one-shot HSE06 against r²SCAN+rVV10": {"on_each_member's_sign": {"agree": 8, "disagree": 0}, "on_each_pair's_order": {"agree": 25, "disagree": 0, "too_close_to_tell": 3}, "mean_difference": -126.0, "mean_absolute_difference_as_percent_of_the_mean_size": 16.7, "mean_absolute_difference_in_changes_between_members_as_percent_of_their_mean_size": 14.0}, "HSE06 against r²SCAN+rVV10": {"on_each_member's_sign": {"agree": 8, "disagree": 0}, "on_each_pair's_order": {"agree": 26, "disagree": 0, "too_close_to_tell": 2}, "mean_difference": -127.0, "mean_absolute_difference_as_percent_of_the_mean_size": 16.9, "mean_absolute_difference_in_changes_between_members_as_percent_of_their_mean_size": 14.4}}}, {"quantity": "the film's gap, in eV", "methods_and_checks": ["Single points, in VASP unless another code is named, on r²SCAN+rVV10 structures that the learned potential PET-MAD searched, at 0 K with static nuclei. One-shot HSE06 is HSE06's energy and levels on r²SCAN+rVV10's orbitals, without self-consistency. The crystals' ionisation energies in HSE06, one-shot or self-consistent, against 9 from photoemission on oxides and GaN: 7% off on average (our mark is 10%), and 3 are too large in size; the changes between them are 71% off (mark 50%), and 24 of 27 go the right way. This missed our marks. A search with twice the effort, from another seed, found a lower form, by over 0.02 J/m², in 0 of 40 bare films that keep their phase. The largest gain was 0.00 J/m², or 0% of their mean surface energy. The records give the forms so found, but a film with no such start may have missed as much. One-shot gaps are wider than self-consistent ones by 10% in TiO2, 32% in CeO2, and within 5% of them in our other compounds that had both."], "members": [{"member": "monoclinic (P2₁/c), (-101)", "r²SCAN+rVV10": 4.59, "one-shot HSE06": 5.82, "HSE06": 5.72}, {"member": "monoclinic (P2₁/c), (011)", "r²SCAN+rVV10": 4.21, "one-shot HSE06": 5.4, "HSE06": 5.27}, {"member": "monoclinic (P2₁/c), (110)", "r²SCAN+rVV10": 4.18, "one-shot HSE06": 5.28, "HSE06": 5.12}, {"member": "polar orthorhombic (Pca2₁), (011)", "note": "A film that we count as having left this phase is 0.51 J/m² lower in r²SCAN+rVV10. Its faces have over 11 μC/cm² of uncancelled charge. Any faces with which it leaves its phase are passed over, so its faces needn't be those that it has at other thicknesses.", "r²SCAN+rVV10": 3.37, "one-shot HSE06": 4.59, "HSE06": 4.43}, {"member": "polar orthorhombic (Pca2₁), (101)", "note": "A film that we count as having left this phase is 0.07 J/m² lower in r²SCAN+rVV10. Its faces have over 11 μC/cm² of uncancelled charge.", "r²SCAN+rVV10": 3.7, "one-shot HSE06": 4.91, "HSE06": 4.76}, {"member": "polar orthorhombic (Pca2₁), (110)", "r²SCAN+rVV10": 4.05, "one-shot HSE06": 5.24, "HSE06": 5.13}, {"member": "tetragonal (P4₂/nmc), (100)", "note": "It has left its phase, as it was cut.", "r²SCAN+rVV10": 4.04, "one-shot HSE06": 5.23, "HSE06": 5.12}, {"member": "tetragonal (P4₂/nmc), (112)", "note": "It has left its phase, as it was cut, and its middle fits the polar orthorhombic (Pca2₁) crystal.", "r²SCAN+rVV10": 4.05, "one-shot HSE06": 5.24, "HSE06": 5.13}], "agreement": {"margin": 0.05, "all methods": {"on_each_member's_sign": {"agree": 8, "disagree": 0}, "on_each_pair's_order": {"agree": 21, "disagree": 0, "too_close_to_tell": 7}}, "one-shot HSE06 against r²SCAN+rVV10": {"on_each_member's_sign": {"agree": 8, "disagree": 0}, "on_each_pair's_order": {"agree": 21, "disagree": 0, "too_close_to_tell": 7}, "mean_difference": 1.19, "mean_absolute_difference_as_percent_of_the_mean_size": 29.6, "mean_absolute_difference_in_changes_between_members_as_percent_of_their_mean_size": 9.7}, "HSE06 against r²SCAN+rVV10": {"on_each_member's_sign": {"agree": 8, "disagree": 0}, "on_each_pair's_order": {"agree": 21, "disagree": 0, "too_close_to_tell": 7}, "mean_difference": 1.06, "mean_absolute_difference_as_percent_of_the_mean_size": 26.4, "mean_absolute_difference_in_changes_between_members_as_percent_of_their_mean_size": 13.1}}}, {"quantity": "the crystal's ionisation energy through the film's faces, as their mean, in eV", "methods_and_checks": ["Single points, in VASP unless another code is named, on r²SCAN+rVV10 structures that the learned potential PET-MAD searched, at 0 K with static nuclei. One-shot HSE06 is HSE06's energy and levels on r²SCAN+rVV10's orbitals, without self-consistency. The crystals' ionisation energies in HSE06, one-shot or self-consistent, against 9 from photoemission on oxides and GaN: 7% off on average (our mark is 10%), and 3 are too large in size; the changes between them are 71% off (mark 50%), and 24 of 27 go the right way. This missed our marks. A search with twice the effort, from another seed, found a lower form, by over 0.02 J/m², in 0 of 40 bare films that keep their phase. The largest gain was 0.00 J/m², or 0% of their mean surface energy. The records give the forms so found, but a film with no such start may have missed as much. One-shot gaps are wider than self-consistent ones by 10% in TiO2, 32% in CeO2, and within 5% of them in our other compounds that had both."], "members": [{"member": "monoclinic (P2₁/c), (-101)", "r²SCAN+rVV10": 6.79, "one-shot HSE06": 7.53, "HSE06": 7.46}, {"member": "monoclinic (P2₁/c), (011)", "r²SCAN+rVV10": 6.31, "one-shot HSE06": 7.04, "HSE06": 6.96}, {"member": "monoclinic (P2₁/c), (110)", "r²SCAN+rVV10": 6.12, "one-shot HSE06": 6.85, "HSE06": 6.77}, {"member": "polar orthorhombic (Pca2₁), (011)", "note": "A film that we count as having left this phase is 0.51 J/m² lower in r²SCAN+rVV10. Its faces have over 11 μC/cm² of uncancelled charge. Any faces with which it leaves its phase are passed over, so its faces needn't be those that it has at other thicknesses."}, {"member": "polar orthorhombic (Pca2₁), (101)", "note": "A film that we count as having left this phase is 0.07 J/m² lower in r²SCAN+rVV10. Its faces have over 11 μC/cm² of uncancelled charge."}, {"member": "polar orthorhombic (Pca2₁), (110)", "r²SCAN+rVV10": 6.17, "one-shot HSE06": 6.92, "HSE06": 6.85}, {"member": "tetragonal (P4₂/nmc), (100)", "note": "It has left its phase, as it was cut."}, {"member": "tetragonal (P4₂/nmc), (112)", "note": "It has left its phase, as it was cut, and its middle fits the polar orthorhombic (Pca2₁) crystal."}], "agreement": {"margin": 0.05, "all methods": {"on_each_member's_sign": {"agree": 4, "disagree": 0}, "on_each_pair's_order": {"agree": 5, "disagree": 0, "too_close_to_tell": 1}}, "one-shot HSE06 against r²SCAN+rVV10": {"on_each_member's_sign": {"agree": 4, "disagree": 0}, "on_each_pair's_order": {"agree": 5, "disagree": 0, "too_close_to_tell": 1}, "mean_difference": 0.738, "mean_absolute_difference_as_percent_of_the_mean_size": 11.6, "mean_absolute_difference_in_changes_between_members_as_percent_of_their_mean_size": 3.3}, "HSE06 against r²SCAN+rVV10": {"on_each_member's_sign": {"agree": 4, "disagree": 0}, "on_each_pair's_order": {"agree": 5, "disagree": 0, "too_close_to_tell": 1}, "mean_difference": 0.662, "mean_absolute_difference_as_percent_of_the_mean_size": 10.4, "mean_absolute_difference_in_changes_between_members_as_percent_of_their_mean_size": 5.1}}}, {"quantity": "the mean surface stress, in N/m", "methods_and_checks": ["Single points, in VASP unless another code is named, on r²SCAN+rVV10 structures that the learned potential PET-MAD searched, at 0 K with static nuclei. One-shot HSE06 is HSE06's energy and levels on r²SCAN+rVV10's orbitals, without self-consistency. It hasn't been checked against measurements. A search with twice the effort, from another seed, found a lower form, by over 0.02 J/m², in 0 of 40 bare films that keep their phase. The largest gain was 0.00 J/m², or 0% of their mean surface energy. The records give the forms so found, but a film with no such start may have missed as much."], "members": [{"member": "monoclinic (P2₁/c), (-101)", "r²SCAN+rVV10": -1.13}, {"member": "monoclinic (P2₁/c), (011)", "r²SCAN+rVV10": 0.17}, {"member": "monoclinic (P2₁/c), (110)", "r²SCAN+rVV10": -0.38}, {"member": "polar orthorhombic (Pca2₁), (011)", "note": "A film that we count as having left this phase is 0.51 J/m² lower in r²SCAN+rVV10. Its faces have over 11 μC/cm² of uncancelled charge. Any faces with which it leaves its phase are passed over, so its faces needn't be those that it has at other thicknesses."}, {"member": "polar orthorhombic (Pca2₁), (101)", "note": "A film that we count as having left this phase is 0.07 J/m² lower in r²SCAN+rVV10. Its faces have over 11 μC/cm² of uncancelled charge."}, {"member": "polar orthorhombic (Pca2₁), (110)", "r²SCAN+rVV10": -0.99}, {"member": "tetragonal (P4₂/nmc), (100)", "note": "It has left its phase, as it was cut."}, {"member": "tetragonal (P4₂/nmc), (112)", "note": "It has left its phase, as it was cut, and its middle fits the polar orthorhombic (Pca2₁) crystal."}]}, {"quantity": "the vacuum's level beside the polarisation's negative face, over that beside its positive one, in eV", "methods_and_checks": ["Single points, in VASP unless another code is named, on r²SCAN+rVV10 structures that the learned potential PET-MAD searched, at 0 K with static nuclei. One-shot HSE06 is HSE06's energy and levels on r²SCAN+rVV10's orbitals, without self-consistency. It hasn't been checked against measurements. A search with twice the effort, from another seed, found a lower form, by over 0.02 J/m², in 0 of 40 bare films that keep their phase. The largest gain was 0.00 J/m², or 0% of their mean surface energy. The records give the forms so found, but a film with no such start may have missed as much."], "members": [{"member": "polar orthorhombic (Pca2₁), (011)", "note": "A film that we count as having left this phase is 0.51 J/m² lower in r²SCAN+rVV10. Its faces have over 11 μC/cm² of uncancelled charge. Any faces with which it leaves its phase are passed over, so its faces needn't be those that it has at other thicknesses.", "r²SCAN+rVV10": 0.68, "r²SCAN": 0.68, "PBEsol": 0.62, "LDA": 0.62}, {"member": "polar orthorhombic (Pca2₁), (101)", "note": "A film that we count as having left this phase is 0.07 J/m² lower in r²SCAN+rVV10. Its faces have over 11 μC/cm² of uncancelled charge.", "r²SCAN+rVV10": 0.9, "r²SCAN": 0.9, "PBEsol": 0.8, "LDA": 0.81}], "agreement": {"margin": 0.05, "all methods": {"on_each_member's_sign": {"agree": 2, "disagree": 0}, "on_each_pair's_order": {"agree": 1, "disagree": 0}}, "r²SCAN against r²SCAN+rVV10": {"on_each_member's_sign": {"agree": 2, "disagree": 0}, "on_each_pair's_order": {"agree": 1, "disagree": 0}, "mean_difference": 0.0, "mean_absolute_difference_as_percent_of_the_mean_size": 0.0, "mean_absolute_difference_in_changes_between_members_as_percent_of_their_mean_size": 0.0}, "PBEsol against r²SCAN+rVV10": {"on_each_member's_sign": {"agree": 2, "disagree": 0}, "on_each_pair's_order": {"agree": 1, "disagree": 0}, "mean_difference": -0.08, "mean_absolute_difference_as_percent_of_the_mean_size": 10.1, "mean_absolute_difference_in_changes_between_members_as_percent_of_their_mean_size": 18.2}, "LDA against r²SCAN+rVV10": {"on_each_member's_sign": {"agree": 2, "disagree": 0}, "on_each_pair's_order": {"agree": 1, "disagree": 0}, "mean_difference": -0.075, "mean_absolute_difference_as_percent_of_the_mean_size": 9.5, "mean_absolute_difference_in_changes_between_members_as_percent_of_their_mean_size": 13.6}}}, {"quantity": "the polar shift in the film's middle, as a percentage of the crystal's", "methods_and_checks": ["Single points, in VASP unless another code is named, on r²SCAN+rVV10 structures that the learned potential PET-MAD searched, at 0 K with static nuclei. One-shot HSE06 is HSE06's energy and levels on r²SCAN+rVV10's orbitals, without self-consistency. It hasn't been checked against measurements. A search with twice the effort, from another seed, found a lower form, by over 0.02 J/m², in 0 of 40 bare films that keep their phase. The largest gain was 0.00 J/m², or 0% of their mean surface energy. The records give the forms so found, but a film with no such start may have missed as much."], "members": [{"member": "polar orthorhombic (Pca2₁), (011)", "note": "A film that we count as having left this phase is 0.51 J/m² lower in r²SCAN+rVV10. Its faces have over 11 μC/cm² of uncancelled charge. Any faces with which it leaves its phase are passed over, so its faces needn't be those that it has at other thicknesses.", "r²SCAN+rVV10": 72.0}, {"member": "polar orthorhombic (Pca2₁), (101)", "note": "A film that we count as having left this phase is 0.07 J/m² lower in r²SCAN+rVV10. Its faces have over 11 μC/cm² of uncancelled charge.", "r²SCAN+rVV10": 41.0}, {"member": "polar orthorhombic (Pca2₁), (110)", "r²SCAN+rVV10": 98.0}]}]}